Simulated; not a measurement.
{"material": "amorphous SiO₂/largely crystalline HfO₂ with an oxide layer of 50% Al and 50% Ta, at 10.9×10¹⁴ cations/cm²", "family": "thinner and thicker dipole layers between amorphous silica and largely crystalline hafnia", "design": {"dopant": "Ta", "codopant": "Al", "share": 50, "cations": 12}, "added_cations_1e14_per_cm2": {"Al": 5.44, "Ta": 5.44}, "method": "Learned potentials made this structure. NEP89 quenched the two films, and PET-MAD relaxed them, and then, with every mass set to 25 u, melted the middle of the stack at 5000 K, held it at 3200 K for 4.5 ps, cooled it to 1400 K in 9 ps and then to 100 K, and relaxed it. r²SCAN at 500 eV (PAW, Γ point, dipole correction) then relaxed it for up to 12 steps, towards 0.12 eV/Å. Atoms tagged 0 stayed where the potentials put them, and those tagged 2 moved as one body. The undoped stacks' and crystalline oxides' values were calculated beforehand in the DFT code, with the same PAW files. A threshold shift is the vacuum step of a blank, which is the same stack with a layer of HfO₂, less this stack's. The blank's layer has as many cations as this one. What HSE06 adds to the blank is taken from a blank with eight. No cell was tested for whether bonds still join the silica to the hafnia.", "check_against_measurements": "At this dose the method failed its check. With La, Al and Y, mean shifts from the blank were 0.37 V off, where predicting no shift gives 0.29, though the three came out in the measured order. From the stack with no layer, which wasn't the check's zero, they were 0.20 V off. The measured values were interpolated or scaled from other doses, and the other elements and quantities are unchecked at this one. Measured with Al alone, in other stacks: +40 mV for each 10¹⁴/cm² (Suarez-Segovia et al., IEEE Electron Device Letters), and +0.12 V for 0.56 nm of its oxide (Zheng et al., IEEE Transactions on Electron Devices, 2022). Measured with Ta alone, in other stacks: about +0.1 V from a cap of unknown dose (Sato et al., VLSI Symposium 2008).", "limits": "There is no silicon channel, gate metal or fixed charge, and the layer was put at the interface by hand. The potentials have no explicit long-range electrostatics. PET-MAD's energies favour large dipoles more than r²SCAN's do, so it probably exaggerates differences between layers. The slab's free faces can set its gap. The melt's height is fixed by an assumed volume for each oxide, which the added thickness mostly repeats.", "note": "This is one small glass. Its step scatters from glass to glass by 0.6 to 1.2 V, depending on the layer, so only the mean of many is a prediction. A state's shares are as the DFT code divides it among the atoms, and another division would give other shares.", "zero_of_the_shifts": "The blank only adds HfO₂ to HfO₂, which should shift nothing, yet its vacuum step lies 0.41 ± 0.05 V from that of the stack with no layer, for an unknown cause. So the zero of these shifts is unsure by about that much, and those from the blank were mostly more negative than the measured ones.", "threshold_shift_of_all_cells_V": {"mean": 0.024, "standard_error": 0.073, "cells": 128, "mean_from_the_stack_with_no_layer": 0.434}, "r2SCAN": {"vacuum_step_hafnia_less_silica_eV": -1.851, "slab_gap_eV": 3.906, "highest_filled_state_shares": {"O": 0.95, "Si": 0.02, "Hf": 0.01, "Al": 0.01, "Ta": 0.0}, "lowest_empty_state_shares": {"O": 0.34, "Si": 0.0, "Hf": 0.15, "Al": 0.01, "Ta": 0.5}, "threshold_shift_V": 0.012, "largest_force_left_eV_per_angstrom": 0.116, "dopants": {"Al": {"effective_coordination_number": 4.49, "oxygen_bond_angstrom": 1.817, "share_of_its_oxygens_on_Si": 0.29, "share_of_its_oxygens_on_Hf": 0.71}, "Ta": {"effective_coordination_number": 4.9, "oxygen_bond_angstrom": 1.933, "share_of_its_oxygens_on_Si": 0.12, "share_of_its_oxygens_on_Hf": 0.72}}, "Si_O_Si_bridges": 42, "oxygens_on_one_Si": 12, "O_O_bonds": 0}, "structure_from_the_learned_potentials": {"cell_angstrom": [10.5, 10.5, 30.0], "elements": "O O O O O Si Si O O O O O O O Si O O Si O O O Si Si Si Si O O Si O O O Si O Si O O O O O O O Si O O O Si O Si O O Si Si O O Si O Si O O Si Si O O O Si O Si O O Si O Si O O O O Hf Hf O Hf Hf O O O O O O O O Hf O O Hf Hf O Hf O Hf Hf O O O Hf O Hf Hf O Hf O Hf O O O O Hf O Hf Hf O Hf O Hf O Hf O O O O O O O O O O O O O O O Hf Hf Hf O O O O Al O O Ta O O O Al Ta O O Ta O Al O O O Al O O Ta O O O O O O Ta O O O Al Al Ta", "tags": "000100001100000111100001011101001111100100100110101111101101001110011110211212212211111222212122211111211222112122121222111211122212112221212112111111111111111111111111111111111111", "positions_angstrom": [[8.595, 2.858, 5.122], [7.49, 2.323, 7.433], [4.572, 2.184, 7.717], [1.089, 5.903, 13.784], [8.938, 7.068, 8.374], [7.246, 3.088, 6.024], [4.482, 1.883, 6.128], [7.182, 4.684, 6.306], [7.084, 6.929, 14.507], [3.179, 0.572, 9.599], [0.291, 10.341, 7.787], [3.583, 8.041, 5.671], [9.866, 8.601, 6.081], [5.073, 6.066, 6.235], [10.054, 2.414, 5.725], [10.049, 4.579, 11.802], [0.989, 2.945, 14.046], [4.504, 1.476, 9.224], [4.659, 2.751, 10.225], [5.875, 2.416, 5.444], [7.478, 7.368, 6.272], [3.532, 6.531, 6.275], [8.811, 2.454, 8.355], [4.192, 8.122, 11.59], [6.568, 6.095, 6.809], [8.976, 3.659, 9.409], [1.608, 8.851, 9.958], [2.495, 2.467, 13.556], [2.935, 6.519, 7.795], [3.582, 3.262, 14.46], [10.207, 0.818, 5.387], [3.209, 9.513, 6.258], [2.647, 0.866, 13.836], [1.425, 7.399, 10.712], [4.526, 2.866, 17.151], [2.624, 2.94, 11.988], [8.989, 1.144, 9.237], [2.65, 5.409, 5.461], [6.499, 6.269, 8.43], [5.69, 0.535, 9.798], [4.184, 0.282, 5.883], [2.167, 3.931, 6.002], [3.178, 4.723, 9.949], [8.343, 9.506, 7.9], [10.048, 2.59, 7.335], [7.709, 6.776, 9.439], [5.599, 1.499, 12.375], [9.527, 10.202, 8.797], [8.033, 5.679, 10.546], [0.786, 3.398, 5.299], [3.715, 3.773, 11.119], [2.433, 10.492, 15.23], [9.572, 9.446, 10.246], [4.174, 8.38, 9.962], [10.356, 5.908, 12.718], [2.064, 4.099, 7.636], [3.03, 9.432, 9.42], [2.229, 8.883, 14.975], [1.741, 9.798, 5.663], [8.722, 4.272, 10.893], [8.673, 8.107, 7.105], [3.147, 9.31, 7.861], [1.273, 6.202, 9.589], [4.711, 9.627, 11.965], [8.339, 9.078, 11.283], [3.262, 2.797, 5.597], [2.335, 5.307, 8.707], [7.404, 8.053, 10.382], [7.358, 10.321, 11.553], [5.814, 0.211, 11.441], [5.034, 7.137, 12.581], [0.245, 10.005, 6.197], [3.943, 2.815, 24.811], [2.713, 2.597, 20.806], [3.489, 6.278, 15.057], [1.501, 2.814, 24.871], [8.949, 1.09, 20.71], [2.65, 4.564, 24.446], [9.15, 8.063, 22.857], [9.329, 8.802, 17.308], [0.062, 6.313, 23.347], [9.191, 9.819, 24.807], [7.794, 6.27, 20.543], [9.979, 7.489, 18.931], [5.052, 9.902, 21.215], [10.388, 9.684, 21.058], [9.141, 0.323, 17.058], [9.19, 2.818, 24.81], [6.749, 2.816, 24.864], [2.649, 1.063, 24.445], [6.43, 1.066, 23.046], [4.492, 6.345, 21.251], [7.896, 4.565, 24.438], [3.999, 4.449, 20.752], [1.501, 9.812, 24.87], [0.064, 2.815, 23.341], [9.153, 1.072, 22.853], [1.162, 2.944, 19.635], [6.236, 2.702, 19.343], [8.524, 3.216, 15.074], [1.974, 7.785, 19.962], [7.857, 9.716, 21.041], [2.65, 8.062, 24.447], [0.592, 9.645, 18.193], [7.917, 5.226, 15.365], [5.312, 6.316, 23.337], [6.426, 4.566, 23.047], [7.897, 8.065, 24.439], [4.646, 1.235, 19.259], [1.514, 7.093, 15.343], [3.902, 1.066, 22.859], [2.311, 4.906, 19.701], [6.75, 6.316, 24.862], [3.943, 9.818, 24.816], [8.873, 7.962, 20.655], [3.901, 8.07, 22.86], [3.808, 8.234, 20.778], [7.899, 1.066, 24.436], [1.178, 1.065, 23.055], [0.065, 9.813, 23.34], [10.375, 6.345, 21.195], [9.009, 4.711, 20.774], [10.351, 4.623, 19.17], [5.312, 2.815, 23.338], [7.69, 3.379, 11.72], [10.182, 2.528, 16.982], [10.35, 1.352, 19.307], [1.176, 4.566, 23.06], [1.503, 6.313, 24.878], [3.946, 6.316, 24.814], [7.811, 8.549, 18.744], [6.751, 9.816, 24.865], [4.33, 5.559, 17.455], [2.69, 10.157, 20.5], [9.148, 4.572, 22.854], [3.899, 4.57, 22.857], [9.191, 6.315, 24.818], [5.15, 2.718, 21.228], [1.178, 8.06, 23.058], [6.372, 9.792, 19.567], [5.312, 9.816, 23.341], [5.903, 6.478, 18.128], [10.363, 2.891, 21.258], [6.428, 8.067, 23.048], [9.067, 6.162, 13.678], [1.137, 0.609, 15.929], [0.465, 0.874, 17.547], [5.056, 8.964, 14.44], [5.167, 8.036, 19.336], [0.436, 3.687, 15.7], [2.694, 7.458, 11.766], [5.565, 4.612, 19.45], [6.811, 0.931, 15.53], [8.638, 7.915, 14.301], [0.987, 6.286, 19.09], [5.757, 4.93, 15.173], [7.281, 2.949, 17.587], [5.167, 7.058, 14.499], [9.954, 5.219, 15.937], [3.795, 1.096, 20.93], [3.736, 0.23, 16.257], [2.053, 4.202, 16.391], [0.15, 7.134, 11.669], [6.044, 3.071, 11.918], [7.543, 5.893, 17.17], [7.427, 0.996, 19.369], [6.03, 9.643, 15.937], [2.061, 1.729, 18.197], [4.878, 4.347, 12.065], [1.481, 6.663, 17.375], [5.813, 10.144, 17.683], [7.871, 3.048, 20.576], [10.048, 7.938, 15.567], [4.092, 4.319, 16.012], [8.778, 8.687, 12.773], [7.816, 8.974, 15.733], [5.534, 7.723, 16.511], [3.735, 1.359, 17.659], [1.189, 9.494, 19.86], [8.161, 1.901, 16.384]]}, "structure_after_r2SCAN": {"cell_angstrom": [10.5, 10.5, 30.0], "elements": "O O O O O Si Si O O O O O O O Si O O Si O O O Si Si Si Si O O Si O O O Si O Si O O O O O O O Si O O O Si O Si O O Si Si O O Si O Si O O Si Si O O O Si O Si O O Si O Si O O O O Hf Hf O Hf Hf O O O O O O O O Hf O O Hf Hf O Hf O Hf Hf O O O Hf O Hf Hf O Hf O Hf O O O O Hf O Hf Hf O Hf O Hf O Hf O O O O O O O O O O O O O O O Hf Hf Hf O O O O Al O O Ta O O O Al Ta O O Ta O Al O O O Al O O Ta O O O O O O Ta O O O Al Al Ta", "tags": "000100001100000111100001011101001111100100100110101111101101001110011110211212212211111222212122211111211222112122121222111211122212112221212112111111111111111111111111111111111111", "positions_angstrom": [[8.595, 2.858, 5.122], [7.49, 2.323, 7.433], [4.572, 2.184, 7.717], [1.124, 5.416, 13.786], [8.938, 7.068, 8.374], [7.246, 3.088, 6.024], [4.482, 1.883, 6.128], [7.182, 4.684, 6.306], [7.232, 6.736, 14.332], [3.339, 0.55, 9.629], [0.291, 10.341, 7.787], [3.583, 8.041, 5.671], [9.866, 8.601, 6.081], [5.073, 6.066, 6.235], [10.054, 2.414, 5.725], [10.156, 4.491, 11.6], [1.07, 2.674, 13.779], [4.63, 1.473, 9.201], [4.834, 2.784, 10.17], [5.875, 2.416, 5.444], [7.478, 7.368, 6.272], [3.532, 6.531, 6.275], [8.811, 2.454, 8.355], [4.435, 8.052, 11.42], [6.568, 6.095, 6.809], [8.898, 3.713, 9.331], [1.756, 8.844, 10.063], [2.575, 2.258, 13.302], [2.935, 6.519, 7.795], [3.649, 3.021, 14.264], [10.207, 0.818, 5.387], [3.209, 9.513, 6.258], [2.785, 0.652, 13.459], [1.615, 7.366, 10.763], [4.752, 2.781, 16.911], [2.705, 2.834, 11.772], [9.009, 1.151, 9.252], [2.65, 5.409, 5.461], [6.499, 6.269, 8.43], [5.86, 0.564, 9.729], [4.184, 0.282, 5.883], [2.167, 3.931, 6.002], [3.264, 4.726, 9.882], [8.343, 9.506, 7.9], [10.048, 2.59, 7.335], [7.707, 6.786, 9.423], [5.665, 1.476, 12.302], [9.527, 10.202, 8.797], [8.097, 5.747, 10.568], [0.786, 3.398, 5.299], [3.794, 3.761, 11.027], [2.613, 10.314, 14.868], [9.635, 9.399, 10.202], [4.308, 8.325, 9.81], [10.492, 5.7, 12.628], [2.064, 4.099, 7.636], [3.141, 9.422, 9.42], [2.488, 8.693, 14.638], [1.741, 9.798, 5.663], [8.729, 4.29, 10.827], [8.673, 8.107, 7.105], [3.147, 9.31, 7.861], [1.318, 6.203, 9.633], [4.852, 9.583, 11.794], [8.38, 9.05, 11.204], [3.262, 2.797, 5.597], [2.335, 5.307, 8.707], [7.375, 8.104, 10.297], [7.484, 10.334, 11.555], [5.942, 0.208, 11.366], [5.355, 7.048, 12.294], [0.245, 10.005, 6.197], [4.096, 2.788, 24.37], [2.864, 2.55, 20.361], [3.632, 6.084, 14.687], [1.654, 2.787, 24.431], [9.066, 1.135, 20.258], [2.804, 4.536, 24.005], [9.304, 8.036, 22.416], [9.532, 8.738, 16.954], [0.215, 6.286, 22.906], [9.344, 9.792, 24.366], [7.953, 6.281, 20.207], [10.117, 7.418, 18.527], [5.21, 9.876, 20.809], [10.556, 9.631, 20.659], [9.331, 0.243, 16.647], [9.344, 2.791, 24.369], [6.902, 2.789, 24.424], [2.803, 1.036, 24.004], [6.584, 1.039, 22.605], [4.654, 6.308, 20.798], [8.05, 4.538, 23.998], [4.156, 4.398, 20.323], [1.654, 9.785, 24.429], [0.217, 2.788, 22.9], [9.306, 1.045, 22.413], [1.311, 2.898, 19.19], [6.34, 2.652, 18.763], [8.786, 3.134, 14.608], [2.122, 7.753, 19.607], [8.004, 9.751, 20.636], [2.803, 8.035, 24.006], [0.757, 9.591, 17.848], [8.009, 5.035, 15.209], [5.465, 6.289, 22.896], [6.579, 4.539, 22.607], [8.05, 8.038, 23.998], [4.814, 1.11, 18.853], [1.731, 6.963, 15.09], [4.056, 1.039, 22.419], [2.45, 4.855, 19.322], [6.903, 6.289, 24.422], [4.096, 9.791, 24.376], [9.018, 7.979, 20.238], [4.055, 8.042, 22.419], [3.963, 8.217, 20.364], [8.053, 1.039, 23.996], [1.332, 1.038, 22.615], [0.219, 9.786, 22.9], [10.565, 6.298, 20.754], [9.128, 4.686, 20.332], [10.495, 4.577, 18.759], [5.466, 2.788, 22.897], [7.71, 3.417, 11.684], [10.413, 2.429, 16.515], [10.487, 1.322, 18.878], [1.33, 4.539, 22.619], [1.656, 6.286, 24.437], [4.099, 6.289, 24.373], [8.015, 8.584, 18.388], [6.904, 9.789, 24.424], [4.358, 5.468, 17.132], [2.854, 10.129, 20.112], [9.301, 4.544, 22.414], [4.052, 4.542, 22.416], [9.344, 6.288, 24.378], [5.303, 2.664, 20.763], [1.332, 8.033, 22.617], [6.524, 9.792, 19.163], [5.465, 9.789, 22.901], [5.93, 6.408, 17.81], [10.502, 2.866, 20.818], [6.581, 8.04, 22.607], [9.183, 5.974, 13.522], [1.293, 0.342, 15.566], [0.641, 0.797, 17.13], [5.26, 8.824, 14.101], [5.315, 8.05, 18.928], [0.554, 3.733, 15.285], [2.962, 7.355, 11.707], [5.728, 4.567, 19.034], [7.065, 0.805, 15.074], [8.792, 7.714, 14.105], [1.122, 6.231, 18.776], [5.854, 4.756, 14.888], [7.505, 2.933, 17.039], [5.344, 6.905, 14.226], [9.938, 5.107, 15.877], [3.963, 1.07, 20.512], [3.918, 0.14, 15.86], [2.158, 4.158, 16.09], [0.453, 7.052, 11.848], [6.067, 3.054, 11.816], [7.578, 5.808, 16.969], [7.563, 1.0, 18.895], [6.231, 9.581, 15.538], [2.227, 1.648, 17.776], [4.9, 4.324, 12.037], [1.697, 6.654, 17.068], [5.985, 10.096, 17.262], [8.005, 3.049, 20.059], [10.271, 7.802, 15.25], [4.193, 4.2, 15.71], [8.858, 8.526, 12.615], [7.985, 8.813, 15.448], [5.609, 7.627, 16.158], [3.897, 1.244, 17.268], [1.366, 9.458, 19.489], [8.418, 1.811, 15.904]]}, "run_times": ["melt and quench of 2 cells with the learned potential PET-MAD, 64 runs (180 atoms): 3,320 to 6,117 s each on 4 vCPUs (AMD EPYC, Intel Xeon).", "r²SCAN relaxation, 128 runs (180 atoms): 128 to 906 s each on 16 vCPUs (AMD EPYC, Intel Xeon).", "HSE06 single point, 4 runs (180 atoms): 454 to 671 s each on 16 vCPUs (AMD EPYC)."]}